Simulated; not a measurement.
{"material": "amorphous Si₇₇Ca₂₃ oxynitride with 52% N", "nominal_atomic_percent": {"Ca": 9.56, "N": 30.38, "O": 28.04, "Si": 32.02}, "how_its_cells_were_made": "The learned potential PET-MAD-S 1.6 cooled 6 melts of about 99 atoms (starting temperature 3600 to 4200 K) at 80 to 92 K/ps, with its pressure corrected to DFT's, to 45% of their starting temperature, and then to 300 K in a few ps. VASP, in r²SCAN+rVV10 without spin, then relaxed each glass's atoms and volume at 0 K. Springs kept the hot anions from pairing. So fast a quench leaves more disorder than a real glass has, and the composition may really crystallise or unmix.", "cell": "Number 6 of 6. One cell's values scatter about the glass's.", "atoms_in_the_cell": {"Ca": 9, "N": 30, "O": 28, "Si": 32}, "structure": {"method": "A learned potential's quench, last relaxed in r²SCAN+rVV10 by our DFT code.", "cubic_cell_side_angstrom": 10.74, "positions_angstrom": {"Ca": [[1.23, 5.85, 2.93], [1.6, 6.87, 9.92], [0.89, 8.16, 6.47], [10.18, 2.88, 4.39], [6.1, 6.16, 8.06], [10.13, 3.72, 0.61], [5.49, 3.81, 5.4], [5.72, 10.6, 5.1], [3.84, 7.45, 5.78]], "N": [[7.96, 2.97, 5.27], [9.15, 8.35, 1.97], [7.65, 10.0, 3.91], [9.9, 4.62, 6.11], [8.31, 6.84, 7.78], [2.73, 9.8, 7.21], [4.38, 2.2, 4.02], [2.79, 8.83, 9.94], [5.18, 2.09, 9.53], [2.97, 0.81, 0.44], [8.42, 3.0, 2.18], [1.71, 9.37, 4.3], [5.84, 2.0, 1.38], [3.38, 3.25, 1.97], [9.64, 4.35, 9.01], [1.68, 1.41, 3.29], [6.42, 8.61, 1.65], [1.69, 4.25, 7.21], [3.5, 9.19, 1.97], [4.91, 8.19, 7.96], [7.51, 5.89, 1.61], [2.45, 3.26, 9.8], [7.73, 0.05, 1.21], [0.87, 10.23, 1.8], [7.34, 9.28, 9.56], [9.24, 7.08, 10.29], [6.92, 4.27, 9.21], [1.79, 3.9, 4.3], [5.1, 10.36, 10.73], [3.43, 1.91, 7.46]], "O": [[1.66, 6.43, 5.18], [1.36, 0.96, 5.94], [4.39, 4.28, 8.26], [10.15, 9.49, 10.52], [1.04, 7.89, 1.81], [6.04, 4.12, 3.02], [6.95, 5.35, 6.05], [5.52, 10.7, 7.88], [4.62, 4.47, 0.09], [4.96, 8.67, 4.18], [2.02, 5.3, 0.77], [8.45, 2.19, 7.96], [9.39, 8.8, 5.67], [0.75, 1.88, 0.55], [8.17, 0.43, 6.15], [4.86, 6.78, 2.19], [2.48, 7.29, 7.83], [10.13, 5.65, 1.68], [8.32, 2.29, 10.47], [1.33, 0.99, 8.71], [9.62, 9.02, 8.12], [10.2, 0.31, 4.43], [7.13, 9.0, 6.86], [6.08, 2.06, 6.83], [0.11, 6.25, 8.19], [5.83, 6.86, 10.31], [3.81, 5.18, 5.75], [8.49, 5.08, 3.92]], "Si": [[0.02, 4.68, 7.5], [6.12, 6.77, 1.09], [5.38, 3.81, 9.55], [3.52, 9.74, 0.31], [8.58, 8.28, 7.03], [8.99, 6.71, 1.26], [7.75, 1.96, 6.53], [3.29, 8.63, 8.32], [9.01, 8.72, 9.61], [3.08, 4.13, 0.53], [6.65, 9.78, 0.29], [6.17, 9.23, 8.18], [8.87, 10.25, 4.99], [2.79, 2.75, 3.59], [5.01, 2.89, 2.59], [7.63, 1.84, 1.2], [4.82, 1.27, 0.22], [8.23, 3.28, 9.13], [4.89, 8.38, 2.62], [7.85, 9.46, 2.38], [1.92, 9.12, 2.66], [8.3, 4.64, 5.53], [1.13, 0.2, 4.5], [7.64, 4.46, 2.66], [9.31, 6.1, 8.87], [10.57, 9.02, 1.28], [2.24, 0.62, 7.3], [2.93, 3.5, 8.11], [2.22, 4.93, 5.6], [1.86, 1.7, 10.04], [1.58, 0.97, 1.67], [5.02, 1.48, 7.95]]}}, "density": {"method": "The volume that VASP's r²SCAN+rVV10 gave after the learned potential's quench.", "known_error": "It was 4% from the measured density (root mean square) in 45 oxide glasses and dense films.", "g_per_cm3": 2.85}, "thermal_conductivity": {"method": "Calculated by the harmonic theory of Allen and Feldman, in r²SCAN+rVV10 without spin, by our plane-wave PAW DFT code. That relaxed the cell's atoms again at its volume, to 0.003 eV/Å, and found its force constants by perturbation theory, at 500 eV and Γ. They were interpolated to 4×4×4 wavevectors, with the long-ranged forces of the Born charges. A mode's diffusivity sums its couplings to the others by the heat flux, and we gave that sum's delta function a Gaussian's standard deviation of 1.5 meV, which is four spacings of the lower half of the modes. The modes have Bose–Einstein statistics, and the structure is frozen at every temperature. Anharmonicity, the long free paths of sound waves, any electrons' heat and a film's interfaces are left out.", "known_error": "It usually reads low, and it failed its check on films. For about 55 bulk oxide glasses at room temperature, it gave a median 0.8 of the measured value, and 0.65 to 1.1 for eight in ten. About a quarter of those were measured as diffusivities, which we multiplied by our own heat capacities. For 19 oxide and nitride films the median was 0.8 too, but that range was 0.5 to 1.6, and it predicted the changes between one laboratory's films no better than assuming none. In–Zn and In–Ga–Zn oxides read 0.45 to 0.75, and no oxide of Hf or Zr could be checked. Other temperatures are nearly unchecked, and the cold values can be much lower still, as Si₃N₄'s was at 100 K.", "at_300_k_w_per_m_k": 0.998, "along_x_y_and_z_at_300_k_w_per_m_k": [0.981, 0.895, 1.12], "by_temperature_w_per_m_k": {"100 K": 0.44, "150 K": 0.653, "200 K": 0.805, "250 K": 0.916, "300 K": 0.998, "400 K": 1.11, "500 K": 1.18, "600 K": 1.22}}, "dielectric_response": {"method": "Perturbation theory in r²SCAN+rVV10 by our DFT code, on a shifted 2×2×2 mesh, with the ions' part from the harmonic modes at Γ. One soft mode can dominate that part in a cell.", "known_error": "These weren't themselves checked against measurements. In 356 oxide cells both constants were a median 2% above those of a method in VASP, whose static constant erred by about 25% against measured oxides. That one was 1.6 to 1.8 times too high for five of nine films with much La or Zr, and only 0.4 to 0.6 of the four highest measured constants, those of Nb₂O₅, SrTa₂O₆, LaLuO₃ and a bismuth borate.", "electronic_dielectric_constant": 3.3, "static_dielectric_constant": 9.29, "mean_born_charges_e": {"Ca": 2.45, "N": -2.26, "O": -1.91, "Si": 3.1}}, "run_times": ["r²SCAN+rVV10 relaxation, perturbation theory with a field and Allen–Feldman sums in our DFT code (99 atoms): 359 s on 16 vCPUs (AMD EPYC)."]}